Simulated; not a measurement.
{"formula": "YbAmO4", "space_group": "R-3m", "property": "magnetic ground state among collinear orders", "method": {"name": "r²SCAN", "program": "dft", "known_error": "On compounds of Ce, Yb and the actinides in our tests, it told rightly whether a magnet has a net moment or is an antiferromagnet in 29 of 41, and gave moments to 30 of 43 that have no magnetic order."}, "notes": ["The moments are spins alone, and a site's is that within a sphere whose radius is about 0.4 of its atom's shortest bond.", "A label such as O1 counts that element's sites, in the structure's order.", "The values with spin–orbit coupling rest on a further run, with no atom moved and the spins started along c. All the others leave it out.", "The polarisation is averaged over about 0.1 eV.", "Nearly all the compounds of Am from which the hull is built are copies of like elements' compounds, so a missing competing phase is likelier than usual.", "r²SCAN binds trivalent Yb too weakly, by about 0.6 eV for each Yb atom beyond its usual error, and divalent YbCl₂ by 0.4, in our tests against measurement. It also puts Yb's filled 4f levels too high, which narrows the gap of a compound of divalent Yb or closes it.", "A partly filled 5f shell has several states in r²SCAN, and a calculation can end in one that is up to 0.1 eV per atom above the lowest, with another gap and another ranking of the magnetic orders. In our tests against measurement, r²SCAN bound trivalent americium too weakly, by about 0.8 eV for each Am atom, and tetravalent by 0.4. So it can make americium divalent where it really isn't.", "The moments on americium are the spins alone, without the orbital moment. In trivalent americium, the usual kind, the orbital moment cancels the spin, so americium may really have no moment.", "r²SCAN can give a metal moments that are too large, or that the real one lacks, and can choose the wrong order."], "caution": "Some of these results are doubtful; see the notes after them.", "structure": {"cell": {"a": 3.789, "c": 17.837}, "sites": [["Yb", "3a", 0, 0, 0], ["Am", "3b", 0, 0, 0.5], ["O", "6c", 0, 0, 0.1299], ["O", "6c", 0, 0, 0.3793]], "relaxed_in": "r²SCAN", "starting_structure": "a guess, made by putting other elements into another crystal's structure, with its cell estimated from like compounds, by learned potentials and a fit to DFT's volumes"}, "values": {"magnetic_order": "ferrimagnetic", "kind_of_order_is_decided_in_this_method": true, "net_moment_μB_per_formula_unit": 3.0, "magnetisation_T": 0.47, "site_moments_μB": {"Yb": -0.92, "Am": 4.18, "O1": -0.22, "O2": -0.19}, "spin_polarisation_at_fermi_level_percent": 100, "whole_band_gap_of_the_insulating_spin_eV": 3.26, "with_spin_orbit": {"sizes_of_spin_moments_μB": {"Yb": 0.85, "Am": 3.93, "O": 0.17}, "net_spin_moment_μB_per_formula_unit": 2.94}, "without_it_on_the_same_k_points": {"sizes_of_spin_moments_μB": {"Yb": 0.92, "Am": 4.18, "O": 0.2}, "net_spin_moment_μB_per_formula_unit": 3.0}, "list_of_orders": [{"order": "the ground state's order (spins opposed in none of the Am–Am pairs at 3.79 Å, none at 6.34 Å and all of the Am–Yb pairs at 3.69 Å)", "energy_meV_per_magnetic_atom": 0}, {"order": "spins opposed in none of the Am–Am pairs at 3.79 Å, all at 6.34 Å and half of the Am–Yb pairs at 3.69 Å", "energy_meV_per_magnetic_atom": 16.7}, {"order": "spins opposed in 2/3 of the Am–Am pairs at 3.79 Å, 1/3 at 6.34 Å and 1/3 of the Am–Yb pairs at 3.69 Å", "energy_meV_per_magnetic_atom": 80}]}, "ground_state": {"method": "r²SCAN", "program": "dft", "energy_above_hull_meV_per_atom": 0}, "notes_on_the_results": {"notes": ["By their coarse meshes of k-points, the list's energies can be several meV off.", "Three compounds that might be among its lowest competing phases, Yb₅Am₅O₁₉ (structure by analogy, space group P1, with 29 atoms in its primitive cell), Yb₅Am₅O₁₉ (structure by analogy, space group Cm, with 29 atoms in its primitive cell) and Yb₆Am₃O₁₇ (structure by analogy, space group C2, with 26 atoms in its primitive cell), went uncalculated, so the energy above the hull may be too low.", "Spins are opposed in all of the Am–Yb pairs at 3.69 Å and in none of the Am–Am pairs at 3.79 Å.", "This is the lowest state found from seven collinear starts. The list's distances and energies, per Yb or Am atom, are from rougher runs with fewer k-points, on the structure relaxed from parallel spins. Some spins of a parallel start turned over by themselves, so there is no relaxed parallel state to compare with. The list leaves out further states, from +82 up.", "It is a half-metal, with its gap in the minority spin. r²SCAN puts the filled 5f levels of americium too high and the empty ones too low, which can close a gap, and then makes its magnetic order and spin polarisation unreliable. Such salts are usually insulators, so the real crystal may well have a gap."]}}